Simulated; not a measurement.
{"formula": "Ga27As26N", "space_group": "P1", "property": "point defect", "of": {"defect": "N vacancy"}, "method": {"name": "DD-RSH-CAM supercell at one k-point, with the atoms held where r²SCAN left them after a search in PBEsol, and corrected for its size", "program": "VASP 6.6.1, with our DFT code for the band gap and the permittivities, and pydefect 0.10.1 for the correction", "known_error": "Seven anion vacancies' levels were 0.2 eV from measured ones on average."}, "notes": ["VASP then ran DD-RSH-CAM on four of the defect's structures and on the perfect cell, with the atoms held. Those are the states that were stable in r²SCAN or might become so, and the hybrid hasn't tested any other charge. The valence-band top is the perfect cell's highest level, moved by r²SCAN's step from its k-point to the true top, and the gap of 1.2 eV is DD-RSH-CAM's by our DFT code. DD-RSH-CAM's share of exact exchange falls from 100% at short range to 8% at long range, which is the inverse of the crystal's electronic permittivity, and is half way between at 0.4 Å.", "But for a few atoms, the crystal's cell is nearly 27 copies of a smaller one. The smaller cell's bands and phonon branches are folded into this one's zone, so a gap may be direct, or a state or mode lie at Γ, only by that folding."], "values": {"host_band_gap_eV": 1.18, "stable_charges": [1, -1], "transition_levels": [{"charges": "+1/-1", "above_valence_band_eV": 0.74, "below_conduction_band_eV": 0.44}]}, "structure": {"cell": {"a": 6.882, "b": 13.181, "c": 14.335, "alpha": 67.9, "beta": 85.42, "gamma": 85.01}, "sites": [["Ga", "1a", 0, 0, 0], ["Ga", "1a", 0.0177, 0.1609, 0.4059], ["Ga", "1a", 0.0405, 0.0774, 0.6989], ["Ga", "1a", 0.1148, 0.2237, 0.1156], ["Ga", "1a", 0.1475, 0.2975, 0.8168], ["Ga", "1a", 0.1812, 0.3713, 0.5194], ["Ga", "1a", 0.2198, 0.4449, 0.2231], ["Ga", "1a", 0.2599, 0.5225, 0.9256], ["Ga", "1a", 0.2938, 0.5942, 0.6295], ["Ga", "1a", 0.3386, 0.6636, 0.334], ["Ga", "1a", 0.3704, 0.7435, 0.0373], ["Ga", "1a", 0.4067, 0.8224, 0.7366], ["Ga", "1a", 0.4372, 0.8952, 0.4421], ["Ga", "1a", 0.482, 0.9686, 0.1477], ["Ga", "1a", 0.5194, 0.041, 0.8449], ["Ga", "1a", 0.573, 0.1292, 0.5289], ["Ga", "1a", 0.605, 0.1901, 0.2831], ["Ga", "1a", 0.6293, 0.2587, 0.9705], ["Ga", "1a", 0.6667, 0.3339, 0.6692], ["Ga", "1a", 0.7044, 0.3786, 0.3759], ["Ga", "1a", 0.7416, 0.4822, 0.0754], ["Ga", "1a", 0.7755, 0.5571, 0.7779], ["Ga", "1a", 0.8087, 0.6281, 0.4793], ["Ga", "1a", 0.8485, 0.6998, 0.1887], ["Ga", "1a", 0.8888, 0.7797, 0.8882], ["Ga", "1a", 0.9213, 0.8525, 0.5898], ["Ga", "1a", 0.9612, 0.9253, 0.2972], ["As", "1a", 0.0252, 0.804, 0.0298], ["As", "1a", 0.0615, 0.8817, 0.7291], ["As", "1a", 0.0897, 0.9627, 0.4333], ["As", "1a", 0.1371, 0.0294, 0.1391], ["As", "1a", 0.1745, 0.1032, 0.8408], ["As", "1a", 0.2103, 0.1797, 0.5378], ["As", "1a", 0.2466, 0.2488, 0.259], ["As", "1a", 0.2868, 0.3262, 0.9562], ["As", "1a", 0.3226, 0.3991, 0.6586], ["As", "1a", 0.368, 0.4664, 0.363], ["As", "1a", 0.3983, 0.5482, 0.066], ["As", "1a", 0.4342, 0.6257, 0.7666], ["As", "1a", 0.4671, 0.6983, 0.4716], ["As", "1a", 0.5096, 0.7718, 0.1768], ["As", "1a", 0.5456, 0.8452, 0.8783], ["As", "1a", 0.5833, 0.927, 0.577], ["As", "1a", 0.6216, 0.9983, 0.2883], ["As", "1a", 0.6572, 0.0671, 0.9875], ["As", "1a", 0.6947, 0.1435, 0.6832], ["As", "1a", 0.7669, 0.2855, 0.1136], ["As", "1a", 0.8032, 0.3612, 0.8104], ["As", "1a", 0.836, 0.4308, 0.5079], ["As", "1a", 0.8742, 0.5021, 0.2193], ["As", "1a", 0.9155, 0.5848, 0.917], ["As", "1a", 0.9494, 0.6567, 0.6188], ["As", "1a", 0.9932, 0.7295, 0.3248], ["N", "1a", 0.7264, 0.2146, 0.3984]], "relaxed_in": "r²SCAN", "starting_structure": "a calculated one from the Open Quantum Materials Database"}, "ground_state": {"method": "r²SCAN", "program": "our DFT code", "energy_above_hull_meV_per_atom": 28, "magnetic_order": "none"}, "notes_on_the_results": {"notes": ["Charges from +3 to −3 were calculated, in a supercell of 108 atoms whose images lie 13.8 Å apart. There, at one mean-value k-point, away from Γ, VASP relaxed 18 defect structures with PBEsol, and then, with r²SCAN, the best at each charge that the defect held. A relaxation stops, often at its first step in the second functional, once it is predicted to gain under 4 meV more in the first or 8 meV in the second, and that gain is counted. One that runs out of steps may have up to 50 meV left. The size correction (after Kumagai and Oba) uses a static permittivity of 14.1.", "As the Fermi level rises through the gap, the defect's charge goes from +1 to −1. (+1/−1) lies 0.74 eV above the valence-band top and 0.44 eV below the conduction-band bottom. It takes more than one electron at once (negative U), and there the charge 0 lies 0.21 eV higher.", "Counting from the valence-band top, the study from r²SCAN's energies, in HSE06's gap of 1.1 eV, has (+1/−1) at 0.63 eV. That puts (+1/−1) 0.44 eV below HSE06's conduction-band bottom.", "At a charge of +1, its 4 nearest Ga (at first 2.05 Å away) move by up to 0.8 Å outwards and 0.1 Å inwards. At a charge of −1, its 4 nearest Ga (at first 2.05 Å away) move by under 0.05 Å on average.", "The remaining notes are on the crystal's structure and ground state.", "At its size, the gap in r²SCAN is typically 20 to 40% too narrow, by our tests, and can be under half the real one."]}, "run_times": {"this_property": ["Our DFT code, r²SCAN DFPT permittivity and Born charges with their ground state (54 atoms, 36 k-points, further k-points of its own for the field's response): 23 min on 16 vCPUs (AMD EPYC).", "Our DFT code, RPA@r²SCAN dielectric matrix at one q-point with its ground state (54 atoms, 2 k-points, 5,000 empty bands, 100 eV screening cutoff): 19 min on 16 vCPUs (AMD EPYC).", "Our DFT code, DD-RSH-CAM single point (54 atoms, 4 k-points): 9.9 min on 32 vCPUs (Intel Xeon).", "Our DFT code, r²SCAN single point (54 atoms, 12 k-points): 3.2 min on 4 vCPUs (Intel Xeon Platinum 8375C).", "Our DFT code, HSE06 single point (54 atoms, 4 k-points): 11 min on 32 vCPUs (AMD EPYC).", "Our DFT code, r²SCAN single point with band energies (54 atoms, 20 k-points, bands at 4 k-points): 61 s on 16 vCPUs (AMD EPYC).", "Our DFT code, r²SCAN DFPT Γ-point phonons, permittivity and Born charges with their ground state (54 atoms, 36 k-points, further k-points of its own for the field's response): 2.4 h on 16 vCPUs (AMD EPYC).", "pydefect, finite-size charge corrections, 22 runs: 2 to 3 s each on 4 vCPUs, summing to 47 s.", "Its runs, timed or not, include those on the perfect crystal, and the semilocal search for the defect's structures."]}}